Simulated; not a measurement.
{"formula": "La2Pd3Al4Ge", "space_group": "P-4m2", "property": "plasma frequency and Fermi velocity", "method": {"name": "r²SCAN", "program": "The DFT code and BoltzTraP2 26.3.1", "known_error": "In our tests on 28 metals, its plasma frequencies missed the measured ones by 13% in the median and were mostly too high, most of all in the magnets Fe and FeSn, at 1.7 and 2.6 times the measured."}, "notes": ["BoltzTraP2 interpolated the bands from 660 irreducible k-points. The sums over the Fermi surface are at 300 K, without spin–orbit coupling. The plasma frequency is Drude's, unscreened. All electrons are taken to have one mean free path λ, which isn't calculated. Correlations that make electrons heavier are left out."], "structure": {"cell": {"a": 4.39, "c": 10.306}, "sites": [["La", "2g", 0, 0.5, 0.248], ["Pd", "1a", 0, 0, 0], ["Pd", "2g", 0, 0.5, 0.6253], ["Al", "1c", 0.5, 0.5, 0.5], ["Al", "1d", 0, 0, 0.5], ["Al", "2g", 0, 0.5, 0.8649], ["Ge", "1b", 0.5, 0.5, 0]], "relaxed_in": "r²SCAN", "starting_structure": "a calculated one from the Alexandria database"}, "values": {"plasma_frequency_eV": 3.93, "rms_fermi_velocity_1e5_m_per_s": 4.53, "resistivity_times_mean_free_path_1e-16_ohm_m2": 15.6, "lowest_plasma_frequency_eV": 2.1, "highest_plasma_frequency_eV": 4.58, "resistivity_times_mean_free_path_along_best_axis_1e-16_ohm_m2": 11.8, "resistivity_times_mean_free_path_along_worst_axis_1e-16_ohm_m2": 46.2}, "ground_state": {"method": "r²SCAN", "program": "dft", "energy_above_hull_meV_per_atom": 82, "magnetic_order": "none"}, "notes_on_the_results": {"notes": ["The plasma frequency is 4.58 eV in the ab plane and 2.10 along c, with a root mean square of 3.93. On their own k-mesh, these sums have 0.57 states per eV and atom at the Fermi level.", "The resistivity times λ is 11.8 × 10⁻¹⁶ Ω m² in the ab plane and 46.2 along c, with a harmonic mean of 15.6."]}, "run_times": {"this_property": ["r²SCAN single point with band energies (10 atoms, 256 k-points, bands at 50 k-points): 19 s on 4 vCPUs (AMD EPYC).", "r²SCAN single point with band energies, 6 runs (10 atoms, 256 k-points): from 13 s (bands at 115 k-points) to 25 s (bands at 320 k-points) on 16 vCPUs (AMD EPYC), summing to 1.9 min.", "BoltzTraP2, band interpolation and Boltzmann transport, 4 runs (10 atoms, 7 bands): from 4 s (50 irreducible k-points) to 6 s (660 irreducible k-points) on 4 vCPUs (AMD EPYC), summing to 19 s.", "Together these used 33 vCPU-minutes."]}}